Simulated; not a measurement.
{"formula": "AgMnAuO4", "space_group": "Imma", "property": "magnetocrystalline anisotropy and orbital moments", "method": {"name": "r²SCAN with spin–orbit coupling, in the projected form, by second variation, without the spins' canting", "program": "dft", "known_error": "On insulators with first-row d³ or high-spin d⁵ ions in our tests, it missed the measured anisotropy by up to 0.35 meV per magnetic atom. On eight of those in the DFT code, second variation missed by up to 0.13 meV, which was half of that crystal's measured value, and gave the wrong sign for one with a tiny anisotropy. r²SCAN has no unique form for spins that can tilt. On 60 random magnets with small cells, in the DFT code but with older PAW data and coarser k-meshes, the spin–orbit part in its multicollinear form, which we trust less, differed from the projected form's by a median of 21%, and had the other sign for 6."}, "notes": ["These values belong to the calculated collinear order, which may well not be the real one, and another order would have others.", "Spin–orbit coupling is added to the collinear state by second variation. In r²SCAN the spin moments within atomic spheres are Mn ±2.42 μB. This calculation leaves out the U, so its moments and gap differ from the ground state's. Without spin–orbit coupling, and on a rough k-mesh, the gap is about 0.6 eV.", "With so heavy an element, second variation can be a third off a self-consistent result.", "The anisotropy is for 0 K, and includes the dipolar energy. We haven't tested the orbital moments against measurements.", "The remaining notes are on the crystal's structure and ground state.", "A non-collinear magnetic order, of which none was calculated, may be lower.", "In our tests on oxides, the gap in r²SCAN with a U missed measured ones by 0.5 eV on average, and was about as often too wide as too narrow.", "r²SCAN+U can choose the wrong magnetic order, or give one to a crystal that really has none."], "caution": "Some of these results are doubtful; see the notes after them.", "structure": {"cell": {"a": 5.666, "b": 6.003, "c": 10.383}, "sites": [["Ag", "4e", 0, 0.25, 0.6152], ["Mn", "4c", 0.25, 0.25, 0.25], ["Au", "4a", 0, 0, 0], ["O", "8h", 0, 0.0458, 0.2612], ["O", "8i", 0.2227, 0.25, 0.058]], "relaxed_in": "r²SCAN+U (U = 1.7 eV on Mn)", "starting_structure": "a calculated one from the Alexandria database"}, "values": {"anisotropy_constant_MJ_per_m3": 0.081, "anisotropy_energy_meV_per_magnetic_atom": 0.045, "easy_axis": "b", "hard_axis": "a", "direction_is_clear_of_the_known_error": false, "orbital_moments_μB": {"spins along b": {"Mn": -0.009}, "spins along c": {"Mn": -0.009}}}, "ground_state": {"method": "r²SCAN+U", "program": "dft", "energy_above_hull_meV_per_atom": 112, "magnetic_order": "antiferromagnetic"}, "notes_on_the_results": {"notes": ["In the calculated order, spins are opposed in all of the Mn–Mn pairs at 2.83 Å. The real crystal's pattern can be another.", "The easiest direction comes out as b. Spins along c cost 0.045 meV per magnetic atom more, and along a, the hardest, 0.219. The barrier between the first two is K = 0.081 MJ/m³, to within about 0.002 from the k-points and their smearing. K is less than semilocal functionals usually miss by in an insulator, so which direction is easier isn't settled.", "In meV per magnetic atom, the energy along c less that along b is made of +0.043 from spin–orbit coupling in second variation and +0.002 from the dipolar fields between the atoms (without a sample's shape). Half the change in each element's spin–orbit energy is Ag −0.003, Mn −0.012, Au +0.059, O −0.010. That splits what two elements cause together equally between them, and would add up to the first part if second order were exact.", "Orbital moments are means over a site's atoms, projected on orthogonalised (Löwdin) atomic orbitals, in second variation, and positive where parallel to the atom's spin.", "The dipolar part is summed over the spin density of the run without spin–orbit coupling. It leaves out each atom's field on itself, taking an atom to be all the points that lie nearest to it. With touching spheres as the atoms, it would be +0.000 meV per magnetic atom, in place of +0.002.", "In its projected form, r²SCAN sees the spin density only along the direction that is being tested, so a tilt of the spins away from that direction has no exchange field. Symmetry lets the spins cant when they lie along some of these directions. The projected form leaves out the energy of that canting, which can exceed the whole anisotropy, and reverse its sign. Second variation in the multicollinear form, which includes canting but can also give an ion a false anisotropy, above all one of spin ½, would make the whole energy along c less that along b −0.030 meV per magnetic atom, in place of +0.045, and c the easiest direction.", "The finest k-mesh has 1,000 points, with a smearing of 0.05 eV. The directions are compared by their free energies at that smearing. The PAW data and the cutoff, of 594 eV, are the defaults of the DFT code."]}, "run_times": {"this_property": ["r²SCAN single point (14 atoms, 5×5×5 k-mesh, spin-polarised): 26 s on 4 vCPUs (Intel Xeon).", "NumPy and SciPy, dipolar sum over the spin density: 9 s on 4 vCPUs (Intel Xeon).", "r²SCAN single point with force-theorem magnetic anisotropy, continued from the converged state, 2 runs (14 atoms, 5×5×5 k-mesh, 10×10×10 k-mesh for the non-self-consistent bands, spin-polarised): 4.3 to 5.5 min each on 4 vCPUs (Intel Xeon).", "Together these used 42 vCPU-minutes."]}}